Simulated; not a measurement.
{"formula": "Sr2CoO4", "space_group": "Cmce", "property": "refractive index and optical absorption", "method": {"name": "r²SCAN+U by independent particles, moved to HSE06's gap, without excitons, local fields, phonons or spin–orbit coupling", "program": "dft", "known_error": "We have no test on magnets, and in our tests on 54 other crystals with direct gaps over 1.2 eV, it missed the refractive index measured below the gap by 3% on average."}, "notes": ["The onsets share the error of HSE06's gap. In our tests on 44 magnetic insulators of 3d metals, HSE06 missed the measured gap, mostly an edge of absorption, by 0.7 eV on average, and was usually too wide.", "Coordinates of k are in the reciprocal axes of the conventional cell.", "The remaining notes are on the crystal's structure and ground state.", "In our tests on oxides, the gap in r²SCAN with a U missed measured ones by 0.5 eV on average, and was about as often too wide as too narrow.", "r²SCAN+U can choose the wrong magnetic order, or give one to a crystal that really has none."], "caution": "Some of these results are doubtful; see the notes after them.", "values": {"refractive_index_at_long_wavelengths": 2.59, "electronic_permittivity": 6.7, "refractive_index_at_589_nm": 4.14, "refractive_index_at_589_nm_by_polarisation": {"along a": 2.91, "along b": 4.84, "along c": 4.45}, "birefringence_at_long_wavelengths": 0.246, "birefringence_at_589_nm": 1.925, "abbe_number": null, "onset_of_direct_absorption_at_1_per_μm_eV": 1.96, "onset_above_band_gap_eV": 0.2, "onset_of_direct_absorption_at_10_per_μm_eV": 2.11, "direct_absorption_at_589_nm_per_μm": 8.8, "efficiency_of_an_ideal_solar_cell_0.5_μm_thick_by_direct_absorption_percent": 20.9}, "structure": {"cell": {"a": 12.538, "b": 5.415, "c": 5.415}, "sites": [["Sr", "8d", 0.3552, 0, 0], ["Co", "4a", 0, 0, 0], ["O", "8d", 0.1585, 0, 0], ["O", "8f", 0, 0.2301, 0.2301]], "relaxed_in": "r²SCAN+U (U = 2.3 eV on Co)", "starting_structure": "a calculated one from the Alexandria database"}, "ground_state": {"method": "r²SCAN+U", "program": "dft", "energy_above_hull_meV_per_atom": 0, "magnetic_order": "ferromagnetic", "kind_of_order_is_decided_in_this_method": false}, "notes_on_the_results": {"notes": ["Every transition is moved up by 0.92 eV, which makes the least direct gap 1.82 eV, as in HSE06. The band gap in HSE06 is 1.75 eV, and without a phonon or the flip of a spin nothing is absorbed between the two.", "The transition across r²SCAN+U's least direct gap, at the zone-boundary point k = (1, 0, 0), is forbidden or nearly so: its Kane energy 2|p|²/m is under 0.01 eV. The first transition at that point whose mean Kane energy is 1 eV or more lies 0.54 eV higher.", "Some polarisation reaches 1 per μm at 1.93 eV, and at 2.12 eV all of them do, a spread of 0.19 eV. By axis, it is first reached at 2.12 eV along a, 2.02 eV along b and 1.93 eV along c.", "Up to 9 eV, the mean ε₂, smoothed by 0.1 eV, has 6 peaks, of which the lowest in energy and the most prominent are 8.5 at 2.3 eV, 8.0 at 2.8 eV, 11 at 3.3 eV and 2.8 at 4.7 eV.", "Light of 589 nm lies above the direct gap, so the index there is the real part of a complex one, which we haven't tested and which can change fast with the wavelength. The mean index doesn't rise from 656 nm to 486, where it is 3.28 and 2.94, so it has no Abbe number.", "Sunlight (AM1.5G) offers 20.9 mA/cm² above the band gap of 1.75 eV, of which a film 500 nm thick on a mirror, with no reflection at its front, absorbs 15.7 by direct transitions. With only the radiative loss of a perfect absorber with that gap, a film's efficiency would be 20.9%. That is as uncertain as the absorption near the edge.", "The shift exceeds the gap that it corrects, so the strength of the absorption near the edge is uncertain. Where that absorption is strong, the index is uncertain too, even at long wavelengths. In a magnet one shift for all transitions is crude, and those within an ion's own shell, which colour many such crystals, are missing.", "The remaining notes are on the crystal's structure and ground state.", "The crystal's relaxation began in space group C2/m with 28 atoms in the primitive cell, and ended within 0.03 Å of the higher symmetry of space group Cmce.", "The magnetic order is undecided, since the lowest states are too close to rank with confidence."]}, "run_times": {"this_property": ["HSE06 single point with band energies (14 atoms, 36 k-points, bands at 5 k-points, spin-polarised): 31 s on 16 vCPUs (AMD EPYC).", "r²SCAN+U single point with independent-particle optics (14 atoms, 200 k-points, 100-point k-mesh for the optics, 135 bands, k·p interpolation between the k-points, spin-polarised): 40 s on 16 vCPUs (AMD EPYC).", "r²SCAN+U single point with independent-particle optics (14 atoms, 200 k-points, 1 k-point for the optics, 49 empty bands, spin-polarised): 26 s on 16 vCPUs (AMD EPYC).", "Together these used 26 vCPU-minutes."]}}